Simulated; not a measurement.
{"formula": "Ni6Zn2Al", "space_group": "P-62m", "property": "electric field gradients and quadrupole couplings", "method": {"name": "r²SCAN", "program": "our DFT code", "known_error": "In our tests on 74 crystals, 83 quadrupole couplings of various elements lay typically 10% from the measured ones, and within 25% four times in five, though small ones can be far off."}, "notes": ["The gradients are for atoms at rest. Vzz is the tensor's principal value of largest size. A coupling is the size of eQVzz/h, for the isotope's tabulated quadrupole moment Q (Stone, IAEA, INDC(NDS)-0833, 2021). A site's number counts its element's sites in the structure's order."], "caution": "Some of these results are doubtful; see the notes after them.", "values": {"sites": {"Ni1": {"Vzz_1e21_V_per_m2": 2.13, "asymmetry": 0.6, "isotope": "61Ni", "quadrupole_coupling_size_MHz": 8.36, "highest_NQR_line_MHz": 4.42}, "Ni2": {"Vzz_1e21_V_per_m2": 1.07, "asymmetry": 0.99, "isotope": "61Ni", "quadrupole_coupling_size_MHz": 4.18, "highest_NQR_line_MHz": 2.41}, "Zn": {"Vzz_1e21_V_per_m2": 4.94, "asymmetry": 0.0, "isotope": "67Zn", "quadrupole_coupling_size_MHz": 14.6, "highest_NQR_line_MHz": 4.37}, "Al": {"Vzz_1e21_V_per_m2": 1.27, "asymmetry": 0.0, "Vzz_axis": "along c (towards a neighbouring Al)", "isotope": "27Al", "quadrupole_coupling_size_MHz": 4.5, "highest_NQR_line_MHz": 1.35}}}, "structure": {"cell": {"a": 6.807, "c": 2.527}, "sites": [["Ni", "3f", 0.2993, 0, 0], ["Ni", "3g", 0.6393, 0, 0.5], ["Zn", "2c", "1/3", "2/3", 0], ["Al", "1b", 0, 0, 0.5]], "relaxed_in": "r²SCAN", "starting_structure": "a calculated one from the Alexandria database"}, "ground_state": {"method": "r²SCAN", "program": "our DFT code", "energy_above_hull_meV_per_atom": 119, "magnetic_order": "none"}, "notes_on_the_results": {"notes": ["By Löwdin's projections, Al's p orbital along the axis of Vzz holds 0.78 electrons, and the two across it 0.94 each on average. These counts move charge from anions to cations, so they compare only between sites with like neighbours, and to about 0.03 electron. In our tests an imbalance of under 0.2 electron followed the gradient poorly.", "The gradient at Ni1 and Ni2 is less sure than the known error says. In our repeats of gradients over 0.3 × 10²¹ V/m² that passed our other checks, our DFT code's and VASP's sizes differed by over a quarter at 17 of 48 sites of Ni and 12 of 44 of Ir, against 4% of all others.", "At Ni1, Ni2 and Zn, a coarser mesh of k-points may change the gradient by up to a quarter, or by 0.04 × 10²¹ V/m² where it is small.", "Where the asymmetry is near 1, Vzz's sign and axis say little."]}, "run_times": {"this_property": ["Our DFT code, r²SCAN single point with electric field gradients (9 atoms, 4,608 k-points): 28 s on 16 vCPUs (AMD EPYC).", "Our DFT code, r²SCAN single point with electric field gradients (9 atoms, 2,500 k-points): 2.0 min on 4 vCPUs (Intel Xeon).", "Our DFT code, r²SCAN single point (9 atoms, 1,216 k-points): 82 s on 4 vCPUs (Intel Xeon).", "Together these used 21 vCPU-minutes."]}}